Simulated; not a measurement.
{"reaction": "Ir(Me-amd)(CO)2 + NH3 → Ir(NH2)(CO)2 + HMe-amd", "what": "Exchange of Me-amd in dicarbonyl(N,N'-dimethylacetamidinato)iridium with NH3, in the gas", "ligands": {"Me-amd": "N,N'-dimethylacetamidinato", "CO": "carbonyl", "NH2": "amido"}, "about": "Each species is calculated as one uncharged molecule in vacuum, in its lowest form found, whatever its form in a real solid, liquid or vapour. Molecules are chosen to fill series, and some have never been made.", "series": ["Exchange of X in Ir(CO)2X with NH3, in the gas"], "method": {"program": "The DFT code, in Gaussian basis sets, with all electrons and scalar relativity (X2C).", "structures": "Shapes, conformers and spins were searched with the learned potential OrbMol-v2. The lowest few of each spin were then relaxed in PBE0-D3(BJ), which also gave the harmonic vibrations. That used x2c-TZVPPall on C and H, and the energies' basis on other atoms.", "energies": "Single points on those structures, each with a search for lower electronic states, in x2c-TZVPPall (quadruple zeta from K on) with added diffuse functions, and with no counterpoise correction. Open shells are unrestricted, and so is a singlet where that lowers it. Each species has the spin that is lowest in ωB97M-V, which is the main method. ωB97M(2) is a double hybrid. Its second-order term can fail badly for a partly filled d shell, above all in the first row.", "CCSD(T)": "On restricted Hartree–Fock orbitals, in x2c-TZVPPall, plus MP2's change on going to x2c-QZVPPall with added diffuse functions. Hf to Hg instead have cc-pwCVTZ-PP and cc-pwCVQZ-PP, with core potentials. The valence is correlated, with any shells just under it, and the rest is frozen. It isn't extrapolated to a complete basis.", "thermal_terms": "An ideal gas at 1 bar, of rigid rotors with PBE0-D3(BJ)'s unscaled harmonic vibrations. The entropy of modes under about 100 cm⁻¹ is damped by Grimme's formula. Only one conformer counts, so entropies and free energies of floppy molecules are rough. All the methods share these terms, and the spin–orbit shift.", "charges_and_bond_orders": "Intrinsic charges and spin populations come from the DFT code's own form of intrinsic atomic orbitals, and bond orders are Wiberg–Mayer indices in similar orbitals.", "spin_orbit_coupling": "Its shift is that of self-consistent two-component PBE0, in a triple-zeta basis with spin–orbit core potentials on heavy atoms. A light degenerate radical has its first-order lowering instead, and a free F, Cl or Br atom has its hydride's shift plus that lowering (an atom's from the DFT code's built-in PBE atom)."}, "check_against_measurements": "This reaction counts as unchecked, as the check had too few cases like it. On 30 measured exchange enthalpies (nearly all the mean, per ligand, of replacing all of a centre's halides, methyls or hydrides with HF or water), ωB97M-V is off by a mean of 5 kJ/mol (11%), and passes the marks that were set beforehand.", "check_of_the_search": "Of 139 random reactions that were searched again, with 2.5 times the effort and other random starts, 0 of 263 species and 2 of 32 saddles came out over 4 kJ/mol lower. The largest fall in a barrier was 41 kJ/mol (13%). The reaction enthalpies moved by a mean of 0.1 kJ/mol (0.04%). That leaves out 1 whose repeat hadn't ended.", "products_less_reactants": {"enthalpy_at_298_K_kJ_per_mol": {"ωB97M-V": 119.8, "PBE0-D3(BJ)": 117.1, "r²SCAN-D4": 111.1, "ωB97M(2)": 131.2, "CCSD(T)": 126.0}, "agreement": "The 5 values agree on its sign. They span 20 kJ/mol, or 17% of ωB97M-V's.", "its_parts_kJ_per_mol": {"ωB97M-V electronic energy": 120.1, "spin–orbit shift": -0.1, "PBE0-D3(BJ) zero-point energy": 4.6, "heating to 298 K": -4.8}, "PBE0-D3(BJ)_entropy_at_298_K_J_per_mol_K": 26, "ωB97M-V_Gibbs_energy_at_1_bar_kJ_per_mol": {"298 K": 112, "500 K": 103, "700 K": 94}, "D3(BJ)_dispersion's_part_of_PBE0's_value_kJ_per_mol": 10.1}, "barrier": {"path": "One step, in the reactant's spin, in which one molecule of the co-reactant binds to the centre, and passes a hydrogen to the leaving ligand's donor atom. No other mechanism was searched, and one may be faster. Any complex of the two reactants isn't calculated here. Where a Lewis acid meets a base such as NH3 or H2O, the barrier from their complex can be higher by 100 kJ/mol or more.", "search": "It's the lowest found in 16 tries with the learned potential OrbMol-v2, refined in PBE0-D3(BJ). Only the potential's own saddle, which lies close by, was followed downhill to both sides.", "check_against_measurements": "This kind of step is unchecked, as the check had no such case. A check on 9 measured activation energies (of β-hydride elimination from alkyls of B, Al and Ga, and of the decay of SiH4, Si2H6 and GeH4) missed its marks, as only 5 gave a saddle in PBE0. With ωB97M-V added for such saddles, 9 of the same cases give one, and ωB97M-V is off by a mean of 10 kJ/mol (6.3%), and most on Si2H6, whose saddle lies under its products. Its changes between like molecules are 83% off, and too few are clear for a verdict.", "notes": ["The saddle lies below the separate reactants, which first bind to each other.", "In enthalpy the saddle lies below the separate products, so parting those takes more than this barrier."], "from_the_separate_reactants_to_the_saddle_without_tunnelling": {"enthalpy_at_298_K_kJ_per_mol": {"ωB97M-V": -14.3, "PBE0-D3(BJ)": -23.1, "r²SCAN-D4": -27.8, "ωB97M(2)": -14.7, "CCSD(T)": -14.8}, "agreement": "The 5 values agree on its sign. They span 13 kJ/mol, or 94% of ωB97M-V's.", "its_parts_kJ_per_mol": {"ωB97M-V electronic energy": -9.1, "spin–orbit shift": -0.1, "PBE0-D3(BJ) zero-point energy": 2.3, "heating to 298 K": -7.4}, "PBE0-D3(BJ)_entropy_at_298_K_J_per_mol_K": -173, "ωB97M-V_Gibbs_energy_at_1_bar_kJ_per_mol": {"298 K": 37, "500 K": 70, "700 K": 103}, "D3(BJ)_dispersion's_part_of_PBE0's_value_kJ_per_mol": -11.6}, "saddle_in_PBE0-D3(BJ)": {"imaginary_wavenumber_cm⁻¹": 966, "breaking": [{"bond": "N–H", "length_Å": 1.253, "order": 0.47}, {"bond": "Ir–N", "length_Å": 3.292, "order": 0.0}], "forming": [{"bond": "N–H", "length_Å": 1.293, "order": 0.41}, {"bond": "Ir–N", "length_Å": 2.091, "order": 0.44}], "moving_hydrogen's_intrinsic_charge_e": 0.29, "centre's_intrinsic_charge_e": 0.48, "atoms_Å": "Ir 0.000 0.000 0.000; C 0.308 -3.702 -2.858; N 0.049 -2.739 -1.825; C 0.116 -3.017 -0.549; C 0.429 -4.414 -0.088; N -0.105 -2.060 0.359; C -0.216 -2.469 1.748; H -0.344 -4.582 -2.803; H 0.125 -3.227 -3.823; H 1.346 -4.054 -2.866; H -0.488 -4.943 0.180; H 0.920 -4.979 -0.876; H 1.074 -4.408 0.789; H -0.769 -3.403 1.864; H -0.763 -1.709 2.301; H 0.762 -2.591 2.231; C 0.026 1.803 -0.351; O 0.028 2.924 -0.586; C 0.877 0.307 1.593; O 1.442 0.532 2.563; N -0.880 -0.399 -1.854; H -0.410 -1.548 -2.029; H -1.890 -0.458 -1.780; H -0.674 0.282 -2.571"}}, "rates": {"method": "Transition-state theory for this one path, with no tunnelling or recrossing, for a free precursor molecule in 100 Pa of the co-reactant. It's capped where the step or its reverse would outrun the collisions of hard spheres 5 Å across. Where the two bind by over about 90 kJ/mol, most of the precursor can be held as their complex, and reacts more slowly than this. It's the forward rate alone, in the high-pressure limit, so a small molecule at a reactor's pressure can be far slower, and a surface far faster. The rates aren't checked against measurements, and an error of 10 kJ/mol changes one 8-fold at 300 °C. The methods share their entropies, whose error can be tenfold too, and isn't in the spread.", "200 °C": {"log10_of_the_rate_per_s": {"ωB97M-V": -4.9, "PBE0-D3(BJ)": -4.6, "r²SCAN-D4": -3.9, "ωB97M(2)": -6.1, "CCSD(T)": -5.6}, "spread_across_methods_in_powers_of_ten": 2.2, "in_ωB97M-V": {"set_by": "the products' parting", "ΔH_kJ_per_mol": 119, "log10_of_the_prefactor_of_exp(−ΔH/RT)_per_s": 8.3}}, "300 °C": {"log10_of_the_rate_per_s": {"ωB97M-V": -2.5, "PBE0-D3(BJ)": -2.2, "r²SCAN-D4": -1.7, "ωB97M(2)": -3.5, "CCSD(T)": -3.0}, "spread_across_methods_in_powers_of_ten": 1.8, "in_ωB97M-V": {"set_by": "the products' parting", "ΔH_kJ_per_mol": 119, "log10_of_the_prefactor_of_exp(−ΔH/RT)_per_s": 8.4}}, "400 °C": {"log10_of_the_rate_per_s": {"ωB97M-V": -0.8, "PBE0-D3(BJ)": -0.6, "r²SCAN-D4": -0.1, "ωB97M(2)": -1.7, "CCSD(T)": -1.2}, "spread_across_methods_in_powers_of_ten": 1.6, "in_ωB97M-V": {"set_by": "the products' parting", "ΔH_kJ_per_mol": 119, "log10_of_the_prefactor_of_exp(−ΔH/RT)_per_s": 8.5}}}, "species": [{"species": "Ir(Me-amd)(CO)2", "name": "dicarbonyl(N,N'-dimethylacetamidinato)iridium", "formula": "C6H9IrN2O2", "spin": "singlet", "spins_tried": ["singlet", "triplet"], "starts_relaxed": {"by the learned potential": 30, "by DFT, until clearly higher": 2}, "in_PBE0-D3(BJ)": {"bonds_to_the_centre": [{"ligand": "Me-amd", "count": 1, "binds": "by 2 of its 2 possible donor atoms", "distances_Å": {"Ir–N": [2.069, 2.071]}, "sum_of_those_bonds'_orders": 0.8, "ligand's_intrinsic_charge_e": -0.31}, {"ligand": "CO", "count": 2, "distances_Å": {"Ir–C": 1.841}, "bond_order": 1.14, "relaxed_force_constant_N_per_m": 433, "ligand's_intrinsic_charge_e": -0.09}], "angles_degrees": {"C–Ir–C": [90], "C–Ir–N": [103, 104, 166], "N–Ir–N": [63]}, "centre's_charge_e": {"intrinsic": 0.49, "Bader": 0.75}, "dipole_moment_D": 5.13, "highest_filled_level_eV": -5.95, "orbital_gap_eV": 4.58, "zero_point_energy_kJ_per_mol": 392.1, "entropy_at_298_K_J_per_mol_K": 492, "strongest_harmonic_infrared_bands_[cm⁻¹,km/mol]": [[1591, 157], [1606, 146], [2081, 1103], [2149, 797], [3013, 176]], "atoms_Å": "Ir 0.000 0.000 0.000; C 0.270 -2.196 -2.413; N -0.086 -1.752 -1.101; C -0.343 -2.507 -0.045; C -0.393 -3.994 -0.016; N -0.540 -1.725 1.006; C -0.708 -2.168 2.357; H -0.103 -3.201 -2.626; H -0.160 -1.523 -3.156; H 1.356 -2.200 -2.562; H -1.268 -4.334 0.539; H -0.431 -4.414 -1.018; H 0.493 -4.387 0.488; H -1.137 -3.172 2.407; H -1.383 -1.493 2.884; H 0.241 -2.180 2.906; C 0.518 1.260 -1.238; O 0.848 2.017 -2.031; C -0.035 1.294 1.309; O -0.062 2.074 2.146"}}, {"species": "NH3", "name": "ammonia", "formula": "H3N", "smiles": "N", "spin": "singlet"}, {"species": "Ir(NH2)(CO)2", "name": "amidodicarbonyliridium", "formula": "C2H2IrNO2", "spin": "singlet", "spins_tried": ["singlet", "triplet"], "starts_relaxed": {"by the learned potential": 30, "by DFT, until clearly higher": 12}, "in_PBE0-D3(BJ)": {"bonds_to_the_centre": [{"ligand": "NH2", "count": 1, "distances_Å": {"Ir–N": 1.896}, "bond_order": 0.81, "relaxed_force_constant_N_per_m": 430, "ligand's_intrinsic_charge_e": -0.35}, {"ligand": "CO", "count": 2, "distances_Å": {"Ir–C": 1.829}, "bond_order": 1.16, "relaxed_force_constant_N_per_m": 404, "ligand's_intrinsic_charge_e": -0.06}], "angles_degrees": {"C–Ir–C": [84], "C–Ir–N": [138]}, "centre's_charge_e": {"intrinsic": 0.47, "Bader": 0.66}, "dipole_moment_D": 2.55, "highest_filled_level_eV": -7.12, "orbital_gap_eV": 5.21, "zero_point_energy_kJ_per_mol": 114.7, "entropy_at_298_K_J_per_mol_K": 351, "strongest_harmonic_infrared_bands_[cm⁻¹,km/mol]": [[658, 82], [715, 78], [2090, 1157], [2158, 581], [3554, 42]], "atoms_Å": "Ir 0.000 0.000 0.000; N -1.667 0.369 0.824; H -2.567 0.290 0.371; H -1.784 0.672 1.781; C 1.274 0.904 -0.951; O 2.026 1.534 -1.539; C 1.114 -1.432 -0.229; O 1.758 -2.372 -0.331"}}, {"species": "HMe-amd", "name": "N,N'-dimethylacetamidine", "formula": "C4H10N2", "smiles": "CN=C(C)NC", "spin": "singlet"}], "run_times": ["search over shapes, conformers and spins, with the learned potential OrbMol-v2, 4 runs (4 to 20 atoms): 11 to 189 s each on 4 vCPUs (AMD EPYC).", "PBE0-D3(BJ) relaxations and vibrations, in the DFT code (20 atoms): 773 s on 8 vCPUs (AMD EPYC).", "single points in four functionals, with PBE0's charges and bond orders, in the DFT code (20 atoms): 396 s on 8 vCPUs (Intel Xeon).", "PBE0-D3(BJ) relaxations and vibrations, in the DFT code, 3 runs (4 to 16 atoms): 7 to 2,965 s each on 4 vCPUs (AMD EPYC).", "single points in four functionals, with PBE0's charges and bond orders, in the DFT code, 3 runs (4 to 16 atoms): 15 to 130 s each on 4 vCPUs (AMD EPYC).", "PBE0 single points without and with spin–orbit coupling, in the DFT code, 2 runs (20 to 24 atoms): 21 to 26 s each on 8 vCPUs (AMD EPYC).", "CCSD(T) in a triple-zeta basis, and MP2 in a quadruple-zeta one, in the DFT code, 2 runs (20 to 24 atoms): 30 to 49 s each on one H200.", "PBE0 single points without and with spin–orbit coupling, in the DFT code, 3 runs (4 to 16 atoms): 3 to 9 s each on 4 vCPUs (AMD EPYC).", "CCSD(T) in a triple-zeta basis, and MP2 in a quadruple-zeta one, in the DFT code (4 atoms): 3 s on 4 vCPUs (AMD EPYC).", "CCSD(T) in a triple-zeta basis, and MP2 in a quadruple-zeta one, in the DFT code, 2 runs (8 to 16 atoms): 42 to 55 s each on 16 vCPUs (AMD EPYC).", "search for the saddle point, with the learned potential OrbMol-v2 (24 atoms): 428 s on 4 vCPUs (AMD EPYC).", "PBE0-D3(BJ) saddle search and vibrations, in the DFT code (24 atoms): 197 s on 16 vCPUs (AMD EPYC).", "single points in four functionals, with PBE0's charges and bond orders, in the DFT code (24 atoms): 202 s on 16 vCPUs (AMD EPYC)."]}